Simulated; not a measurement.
{"pair": "Mn–Pd", "atomic_numbers": [25, 46], "series": ["Short-range repulsion between Mn and another atom", "Short-range repulsion between Pd and another atom"], "about": "The energy of two neutral atoms as they're pushed together, over that of the separate atoms in the same method. It sets how an ion scatters and slows in plasma etching, sputtering and implantation. Each value is that of the lowest electronic state found with the nuclei at rest. A real collision can be too fast to stay in that state, and can eject electrons, and in a solid the neighbours change the last few eV.", "method": "All-electron calculations in PySCF, spin-unrestricted, with scalar relativity (spin-free X2C), Gaussian nuclei, density fitting and no spin–orbit coupling. The basis is Dyall's uncontracted all-electron triple-zeta one, to which we added even-tempered diffuse functions, and d and f functions in its gaps. It has no counterpoise correction. Of the functionals, r²SCAN is the main one, and only ωB97M-V has a term for dispersion.", "search": "At each distance r²SCAN searched the spins and the numbers of filled σ, π, δ and φ orbitals, in the like double-zeta basis, with real orbitals and the symmetry C2v. It moved one electron at a time, tried the neighbouring distances' configurations and orbitals, and tried opposite spins on the two atoms. The other methods ranked up to twelve of its configurations within 2 eV of its lowest, in that basis. Its own lowest few and each of theirs were then run in the triple-zeta basis, where each method gives its lowest. They all start from r²SCAN's orbitals, so they can miss a state that it puts higher or lacks, as where Hartree–Fock would part the two spins further, or slide into another of the same symmetry. No solution's stability was tested, so one may be a saddle point, and too high. For each free atom, up to eight within 2 eV were run in every method. A d-block atom was also run from every high-spin filling of its s and d orbitals, and of their hybrids. Under about 100 eV, Hartree–Fock then made a like search of its own for the pair, and gives the lower of its two results. MP2 and CCSD(T) weren't run on that search's states.", "correlated_methods": "CCSD(T) is unrestricted MP2 in the triple-zeta basis, plus the difference between CCSD(T) and MP2 in the double-zeta one, without its highest empty orbitals. For the pair it's the lowest over the configurations that are lowest in r²SCAN, ωB97M-V or MP2. A run with an amplitude over 0.6 has broken down, and isn't counted, for the pair or for an atom. CCSD(T) also needs the same Hartree–Fock determinant in both bases. So under 100 eV it isn't given where a jump in the difference between their MP2 correlation energies suggests otherwise, as at about 0.2% of points. MP2 and CCSD(T) correlate the outer 33 of the 71 electrons, and are given only at distances where a gap still lies between those and the rest. In MP2 tests of four heavy pairs that freeze shallow shells, that raised the repulsion by up to 4% at 20 to 110 eV, and by up to 16% at a few eV.", "formulas": "ZBL, Kr–C and Molière aren't calculations of this pair. They're the general screened Coulomb formulas that simulators of sputtering and implantation use, with the last two on Firsov's screening length, as in SDTrimSP's manual (Mutzke et al., report IPP 2019-02).", "numerical_checks": "A sample of 89 pairs was searched again, about twice as widely. Atoms with open d shells are the hardest to search, and there is one such atom in 39 of those pairs, and two in 14. Of the sample's 1845 distances, the second search was over 0.05 eV lower at 5 (at worst by 0.08 eV, for Mg–La at 2.2 Å, or 4% of its energy of 2.11 eV), and the first at 4 (at worst by 0.12 eV, for Br–Zr at 2 Å, or 7.1% of its energy of -1.67 eV). At 24 test geometries of 12 pairs, a much finer grid, exact integrals on the same density, and dropping fewer nearly dependent functions each moved r²SCAN's repulsion by at most 0.004 eV, and at most 0.7%.", "lab_check": "This sort of pair hasn't been checked against measurements, which we have only for pairs of noble gases. Pairs of noble gases missed our check against 26 curves of 14 pairs, which were fitted to the scattering of fast beams between 1954 and 1974, and mostly come from one review (Leonas, Sov. Phys. Usp. 15, 266 (1973)). At the middles of those curves, from 0.4 to 78 eV, r²SCAN's closest approach is off by a mean 5.4% (the mark was 5%, the signed mean is +3.7% and the worst 13%), CCSD(T)'s by 5.4% and the ZBL formula's by 9.7%. In its changes between pairs, of a mean 0.61 Å, r²SCAN is off by 21% (the mark was a third), with the right sign in 219 of the 222 over 0.1 Å.", "doubts": ["Some of these results are doubtful; see the notes after them."], "free_atoms_in_r²SCAN": {"Mn": {"spin": 5, "highest_filled_level_eV": -4.55}, "Pd": {"spin": 0, "highest_filled_level_eV": -4.03, "spin_in_other_methods": {"Hartree–Fock": 2}}}, "energies_eV": [{"distance_Å": 0.25, "r²SCAN": 11652.9, "LDA": 11626.1, "PBE0": 11647.2, "ωB97M-V": 11653.6, "Hartree–Fock": 11665.4, "ZBL": 11693.6, "Kr–C": 11380.9, "Molière": 11443.1}, {"distance_Å": 0.3, "r²SCAN": 7489.9, "LDA": 7470.1, "PBE0": 7486.0, "ωB97M-V": 7490.6, "Hartree–Fock": 7499.4, "MP2": 7495.7, "CCSD(T)": 7496.4, "ZBL": 7555.6, "Kr–C": 7391.8, "Molière": 7713.1}, {"distance_Å": 0.35, "r²SCAN": 5029.5, "LDA": 5014.0, "PBE0": 5027.0, "ωB97M-V": 5030.8, "Hartree–Fock": 5037.7, "MP2": 5033.8, "CCSD(T)": 5034.7, "ZBL": 5097.6, "Kr–C": 5000.8, "Molière": 5439.6}, {"distance_Å": 0.4, "r²SCAN": 3501.9, "LDA": 3488.7, "PBE0": 3499.9, "ωB97M-V": 3503.2, "Hartree–Fock": 3508.5, "MP2": 3505.6, "CCSD(T)": 3506.2, "ZBL": 3557.5, "Kr–C": 3490.7, "Molière": 3959.7}, {"distance_Å": 0.45, "r²SCAN": 2507.9, "LDA": 2496.6, "PBE0": 2506.3, "ωB97M-V": 2509.4, "Hartree–Fock": 2513.7, "MP2": 2511.6, "CCSD(T)": 2512.0, "ZBL": 2550.9, "Kr–C": 2498.6, "Molière": 2948.7}, {"distance_Å": 0.5, "r²SCAN": 1846.0, "LDA": 1836.5, "PBE0": 1845.0, "ωB97M-V": 1847.8, "Hartree–Fock": 1852.0, "MP2": 1849.6, "CCSD(T)": 1850.2, "ZBL": 1870.1, "Kr–C": 1826.2, "Molière": 2232.9}, {"distance_Å": 0.6, "r²SCAN": 1010.0, "LDA": 1002.6, "PBE0": 1009.3, "ωB97M-V": 1011.6, "Hartree–Fock": 1015.3, "MP2": 1011.7, "CCSD(T)": 1012.6, "ZBL": 1058.7, "Kr–C": 1025.8, "Molière": 1326.6}, {"distance_Å": 0.7, "r²SCAN": 551.2, "LDA": 546.3, "PBE0": 551.1, "ωB97M-V": 553.0, "Hartree–Fock": 555.7, "MP2": 552.5, "CCSD(T)": 553.2, "ZBL": 631.6, "Kr–C": 607.1, "Molière": 814.1}, {"distance_Å": 0.8, "r²SCAN": 315.6, "LDA": 311.9, "PBE0": 315.9, "ωB97M-V": 317.5, "Hartree–Fock": 320.4, "MP2": 316.3, "CCSD(T)": 317.4, "ZBL": 391.7, "Kr–C": 373.6, "Molière": 510.9}, {"distance_Å": 0.9, "r²SCAN": 188.4, "LDA": 185.4, "PBE0": 189.0, "ωB97M-V": 190.3, "Hartree–Fock": 193.8, "MP2": 188.7, "CCSD(T)": 190.1, "ZBL": 250.4, "Kr–C": 236.7, "Molière": 325.8}, {"distance_Å": 1.0, "r²SCAN": 115.5, "LDA": 112.3, "PBE0": 116.0, "ωB97M-V": 117.2, "Hartree–Fock": 121.5, "MP2": 114.9, "CCSD(T)": 116.9, "ZBL": 164.0, "Kr–C": 153.3, "Molière": 210.5}, {"distance_Å": 1.1, "r²SCAN": 71.27, "LDA": 68.14, "PBE0": 71.88, "ωB97M-V": 72.88, "Hartree–Fock": 78.43, "MP2": 70.04, "CCSD(T)": 72.39, "ZBL": 109.8, "Kr–C": 101.0, "Molière": 137.3}, {"distance_Å": 1.2, "r²SCAN": 44.1, "LDA": 41.05, "PBE0": 44.86, "ωB97M-V": 45.73, "Hartree–Fock": 51.89, "MP2": 42.56, "CCSD(T)": 45.12, "ZBL": 74.87, "Kr–C": 67.42, "Molière": 90.36}, {"distance_Å": 1.3, "r²SCAN": 27.67, "LDA": 24.71, "PBE0": 28.57, "ωB97M-V": 29.36, "Hartree–Fock": 35.49, "MP2": 25.95, "CCSD(T)": 28.59, "ZBL": 51.93, "Kr–C": 45.46, "Molière": 59.87}, {"distance_Å": 1.4, "r²SCAN": 16.99, "LDA": 14.98, "PBE0": 18.37, "ωB97M-V": 19.37, "Hartree–Fock": 23.77, "MP2": 16.24, "CCSD(T)": 18.65, "ZBL": 36.59, "Kr–C": 30.9, "Molière": 39.91}, {"distance_Å": 1.5, "r²SCAN": 9.724, "LDA": 7.978, "PBE0": 11.11, "ωB97M-V": 12.1, "Hartree–Fock": 15.97, "MP2": 11.29, "ZBL": 26.15, "Kr–C": 21.15, "Molière": 26.74}, {"distance_Å": 1.6, "r²SCAN": 5.043, "LDA": 3.459, "PBE0": 6.273, "ωB97M-V": 7.185, "Hartree–Fock": 10.24, "MP2": 6.559, "CCSD(T)": 6.551, "ZBL": 18.94, "Kr–C": 14.55, "Molière": 17.99}, {"distance_Å": 1.8, "r²SCAN": 0.027, "LDA": -1.211, "PBE0": 0.99, "ωB97M-V": 1.742, "Hartree–Fock": 3.93, "MP2": 1.31, "CCSD(T)": 1.235, "ZBL": 10.28, "Kr–C": 6.979, "Molière": 8.24}, {"distance_Å": 2.0, "r²SCAN": -1.901, "LDA": -2.861, "PBE0": -1.076, "ωB97M-V": -0.443, "Hartree–Fock": 1.19, "MP2": -0.79, "CCSD(T)": -0.856, "ZBL": 5.807, "Kr–C": 3.394, "Molière": 3.821}], "closest_approach": {"about": "The turning point of a head-on collision with that energy in the centre-of-mass frame, by interpolating each method's energies.", "values": [{"energy_eV": 1, "distance_Å": {"r²SCAN": 1.743, "LDA": 1.681, "PBE0": 1.799, "ωB97M-V": 1.845, "MP2": 1.82, "CCSD(T)": 1.815, "ZBL": 2.685, "Kr–C": 2.346, "Molière": 2.355}, "formulas'_errors_in_%_of_r²SCAN's_distance": {"ZBL": 54.1, "Kr–C": 34.6, "Molière": 35.1}, "of_the_methods_but_Hartree–Fock": {"spread_in_%_of_r²SCAN's_distance": 9.4, "against_ZBL": "all stop the atoms closer together"}}, {"energy_eV": 3, "distance_Å": {"r²SCAN": 1.661, "LDA": 1.613, "PBE0": 1.702, "ωB97M-V": 1.738, "Hartree–Fock": 1.849, "MP2": 1.715, "CCSD(T)": 1.713, "ZBL": 2.246, "Kr–C": 2.035, "Molière": 2.064}, "formulas'_errors_in_%_of_r²SCAN's_distance": {"ZBL": 35.2, "Kr–C": 22.5, "Molière": 24.2}, "of_the_methods_but_Hartree–Fock": {"spread_in_%_of_r²SCAN's_distance": 7.5, "against_ZBL": "all stop the atoms closer together"}}, {"energy_eV": 10, "distance_Å": {"r²SCAN": 1.495, "LDA": 1.467, "PBE0": 1.52, "ωB97M-V": 1.538, "Hartree–Fock": 1.605, "MP2": 1.526, "CCSD(T)": 1.525, "ZBL": 1.809, "Kr–C": 1.702, "Molière": 1.75}, "formulas'_errors_in_%_of_r²SCAN's_distance": {"ZBL": 21.0, "Kr–C": 13.8, "Molière": 17.0}, "of_the_methods_but_Hartree–Fock": {"spread_in_%_of_r²SCAN's_distance": 4.8, "against_ZBL": "all stop the atoms closer together"}}, {"energy_eV": 30, "distance_Å": {"r²SCAN": 1.283, "LDA": 1.262, "PBE0": 1.289, "ωB97M-V": 1.295, "Hartree–Fock": 1.342, "MP2": 1.27, "CCSD(T)": 1.289, "ZBL": 1.459, "Kr–C": 1.408, "Molière": 1.471}, "formulas'_errors_in_%_of_r²SCAN's_distance": {"ZBL": 13.7, "Kr–C": 9.7, "Molière": 14.7}, "of_the_methods_but_Hartree–Fock": {"spread_in_%_of_r²SCAN's_distance": 2.6, "against_ZBL": "all stop the atoms closer together"}}, {"energy_eV": 100, "distance_Å": {"r²SCAN": 1.03, "LDA": 1.023, "PBE0": 1.031, "ωB97M-V": 1.033, "Hartree–Fock": 1.044, "MP2": 1.028, "CCSD(T)": 1.032, "ZBL": 1.124, "Kr–C": 1.102, "Molière": 1.176}, "formulas'_errors_in_%_of_r²SCAN's_distance": {"ZBL": 9.2, "Kr–C": 7.1, "Molière": 14.2}, "of_the_methods_but_Hartree–Fock": {"spread_in_%_of_r²SCAN's_distance": 1.0, "against_ZBL": "all stop the atoms closer together"}}, {"energy_eV": 300, "distance_Å": {"r²SCAN": 0.81, "LDA": 0.807, "PBE0": 0.81, "ωB97M-V": 0.811, "Hartree–Fock": 0.813, "MP2": 0.81, "CCSD(T)": 0.811, "ZBL": 0.859, "Kr–C": 0.847, "Molière": 0.919}, "formulas'_errors_in_%_of_r²SCAN's_distance": {"ZBL": 6.1, "Kr–C": 4.7, "Molière": 13.5}, "of_the_methods_but_Hartree–Fock": {"spread_in_%_of_r²SCAN's_distance": 0.4, "against_ZBL": "all stop the atoms closer together"}}, {"energy_eV": 1000, "distance_Å": {"r²SCAN": 0.602, "LDA": 0.6, "PBE0": 0.602, "ωB97M-V": 0.602, "Hartree–Fock": 0.603, "MP2": 0.602, "CCSD(T)": 0.602, "ZBL": 0.611, "Kr–C": 0.605, "Molière": 0.657}, "formulas'_errors_in_%_of_r²SCAN's_distance": {"ZBL": 1.5, "Kr–C": 0.5, "Molière": 9.2}, "of_the_methods_but_Hartree–Fock": {"spread_in_%_of_r²SCAN's_distance": 0.3, "against_ZBL": "all stop the atoms closer together"}}, {"energy_eV": 3000, "distance_Å": {"r²SCAN": 0.4227, "LDA": 0.422, "PBE0": 0.4226, "ωB97M-V": 0.4227, "Hartree–Fock": 0.423, "MP2": 0.4228, "CCSD(T)": 0.4229, "ZBL": 0.4252, "Kr–C": 0.4222, "Molière": 0.447}, "formulas'_errors_in_%_of_r²SCAN's_distance": {"ZBL": 0.6, "Kr–C": -0.1, "Molière": 5.8}, "of_the_methods_but_Hartree–Fock": {"spread_in_%_of_r²SCAN's_distance": 0.2, "against_ZBL": "all stop the atoms closer together"}}]}, "momentum_transfer_cross_section": {"about": "The classical scattering integral of 1 − cos θ over the impact area, at that energy in the centre-of-mass frame, by our own quadrature. A calculated curve counts only where it's positive, so the pair's attraction is left out. The nuclear stopping is the energy that the moving atom loses to one at rest, integrated over the impact area, and so is that area times half its loss in a head-on collision. It's for the elements' mean masses, and leaves out electronic stopping.", "values": [{"energy_eV": 100, "area_Å²": {"r²SCAN": 3.85, "LDA": 3.78, "PBE0": 3.86, "ωB97M-V": 3.87, "MP2": 3.8, "CCSD(T)": 3.86, "ZBL": 4.65, "Kr–C": 4.44, "Molière": 4.98}, "formulas'_errors_in_%_of_r²SCAN's_area": {"ZBL": 20.7, "Kr–C": 15.5, "Molière": 29.4}, "nuclear_stopping": {"Mn on Pd": {"energy_in_the_laboratory_eV": 152, "eV_Å²": {"r²SCAN": 262.0, "ZBL": 316.0}}, "Pd on Mn": {"energy_in_the_laboratory_eV": 294, "eV_Å²": {"r²SCAN": 508.0, "ZBL": 613.0}}}}, {"energy_eV": 300, "area_Å²": {"r²SCAN": 2.44, "LDA": 2.42, "PBE0": 2.44, "ωB97M-V": 2.44, "MP2": 2.43, "CCSD(T)": 2.44, "ZBL": 2.79, "Kr–C": 2.71, "Molière": 3.15}, "formulas'_errors_in_%_of_r²SCAN's_area": {"ZBL": 14.3, "Kr–C": 11.2, "Molière": 29.2}, "nuclear_stopping": {"Mn on Pd": {"energy_in_the_laboratory_eV": 455, "eV_Å²": {"r²SCAN": 498.0, "ZBL": 569.0}}, "Pd on Mn": {"energy_in_the_laboratory_eV": 881, "eV_Å²": {"r²SCAN": 964.0, "ZBL": 1100.0}}}}, {"energy_eV": 1000, "area_Å²": {"r²SCAN": 1.37, "LDA": 1.37, "PBE0": 1.37, "ωB97M-V": 1.38, "MP2": 1.38, "CCSD(T)": 1.38, "ZBL": 1.47, "Kr–C": 1.44, "Molière": 1.7}, "formulas'_errors_in_%_of_r²SCAN's_area": {"ZBL": 6.6, "Kr–C": 4.4, "Molière": 23.9}, "nuclear_stopping": {"Mn on Pd": {"energy_in_the_laboratory_eV": 1516, "eV_Å²": {"r²SCAN": 936.0, "ZBL": 998.0}}, "Pd on Mn": {"energy_in_the_laboratory_eV": 2937, "eV_Å²": {"r²SCAN": 1810.0, "ZBL": 1930.0}}}}, {"energy_eV": 3000, "area_Å²": {"r²SCAN": 0.735, "LDA": 0.733, "PBE0": 0.735, "ωB97M-V": 0.735, "MP2": 0.736, "CCSD(T)": 0.736, "ZBL": 0.743, "Kr–C": 0.732, "Molière": 0.847}, "formulas'_errors_in_%_of_r²SCAN's_area": {"ZBL": 1.1, "Kr–C": -0.4, "Molière": 15.2}, "nuclear_stopping": {"Mn on Pd": {"energy_in_the_laboratory_eV": 4549, "eV_Å²": {"r²SCAN": 1500.0, "ZBL": 1520.0}}, "Pd on Mn": {"energy_in_the_laboratory_eV": 8811, "eV_Å²": {"r²SCAN": 2910.0, "ZBL": 2940.0}}}}]}, "electronic_states": {"about": "In r²SCAN. The screening is the energy as a share of the bare nuclei's repulsion. The spin is the excess of electrons with one spin over those with the other, or 2S. Where S² is well over S(S + 1), the determinant mixes several spin states, and its spin needn't be the true ground state's. Other methods' spins are given where their lowest configuration's differs. A dipole is positive if the second atom's end is. The next configuration's energy is over the lowest's, and is given only where one that was run lies within 1 eV. It has to differ in its numbers of σ, π, δ or φ electrons, or of doubly filled orbitals.", "values": [{"distance_Å": 0.25, "screening": 0.176, "electrons": "29 σ, 28 π, 12 δ, 2 φ", "spin": 3, "S²": 3.76, "highest_filled_level_eV": -1.78, "dipole_D": -1.77, "next_configuration_eV": 0.65, "starts_tried": 25}, {"distance_Å": 0.3, "screening": 0.136, "electrons": "30 σ, 29 π, 12 δ", "spin": 1, "S²": 0.75, "highest_filled_level_eV": -2.97, "dipole_D": 0.63, "starts_tried": 12}, {"distance_Å": 0.35, "screening": 0.106, "electrons": "29 σ, 30 π, 12 δ", "spin": 3, "S²": 3.75, "highest_filled_level_eV": -4.21, "dipole_D": 1.57, "next_configuration_eV": 0.61, "starts_tried": 13}, {"distance_Å": 0.4, "screening": 0.0846, "electrons": "29 σ, 30 π, 12 δ", "spin": 3, "S²": 3.75, "highest_filled_level_eV": -5.01, "dipole_D": 1.41, "starts_tried": 11}, {"distance_Å": 0.45, "screening": 0.0682, "electrons": "29 σ, 30 π, 12 δ", "spin": 3, "S²": 3.76, "highest_filled_level_eV": -4.94, "dipole_D": 1.61, "starts_tried": 12}, {"distance_Å": 0.5, "screening": 0.0557, "electrons": "29 σ, 30 π, 12 δ", "spin": 3, "S²": 3.76, "highest_filled_level_eV": -4.58, "dipole_D": 2.32, "starts_tried": 15}, {"distance_Å": 0.6, "screening": 0.0366, "electrons": "30 σ, 29 π, 12 δ", "spin": 1, "S²": 0.78, "highest_filled_level_eV": -3.51, "dipole_D": -1.79, "spin_in_other_methods": {"Hartree–Fock": 3}, "next_configuration_eV": 0.2, "starts_tried": 17}, {"distance_Å": 0.7, "screening": 0.0233, "electrons": "30 σ, 30 π, 11 δ", "spin": 3, "S²": 3.79, "highest_filled_level_eV": -4.18, "dipole_D": -1.38, "next_configuration_eV": 0.68, "starts_tried": 26}, {"distance_Å": 0.8, "screening": 0.0152, "electrons": "30 σ, 30 π, 11 δ", "spin": 3, "S²": 3.82, "highest_filled_level_eV": -4.29, "dipole_D": -1.41, "next_configuration_eV": 0.74, "starts_tried": 22}, {"distance_Å": 0.9, "screening": 0.0102, "electrons": "30 σ, 30 π, 11 δ", "spin": 3, "S²": 3.83, "highest_filled_level_eV": -4.39, "dipole_D": -1.44, "next_configuration_eV": 0.48, "starts_tried": 22}, {"distance_Å": 1.0, "screening": 0.00697, "electrons": "30 σ, 29 π, 12 δ", "spin": 1, "S²": 1.04, "highest_filled_level_eV": -3.49, "dipole_D": -1.44, "spin_in_other_methods": {"Hartree–Fock": 3}, "next_configuration_eV": 0.01, "starts_tried": 18}, {"distance_Å": 1.1, "screening": 0.00473, "electrons": "31 σ, 28 π, 12 δ", "spin": 1, "S²": 0.76, "highest_filled_level_eV": -3.52, "dipole_D": 0.18, "spin_in_other_methods": {"Hartree–Fock": 3}, "next_configuration_eV": 0.01, "starts_tried": 19}, {"distance_Å": 1.2, "screening": 0.0032, "electrons": "31 σ, 28 π, 12 δ", "spin": 1, "S²": 0.76, "highest_filled_level_eV": -3.64, "dipole_D": 0.06, "next_configuration_eV": 0.33, "starts_tried": 17}, {"distance_Å": 1.3, "screening": 0.00217, "electrons": "31 σ, 28 π, 12 δ", "spin": 1, "S²": 0.76, "highest_filled_level_eV": -3.73, "dipole_D": -0.04, "spin_in_other_methods": {"Hartree–Fock": 5}, "next_configuration_eV": 0.24, "starts_tried": 21}, {"distance_Å": 1.4, "screening": 0.00144, "electrons": "31 σ, 30 π, 10 δ", "spin": 5, "S²": 8.78, "highest_filled_level_eV": -4.05, "dipole_D": -0.63, "spin_in_other_methods": {"LDA": 1, "MP2": 1}, "next_configuration_eV": 0.25, "starts_tried": 23}, {"distance_Å": 1.5, "screening": 0.000881, "electrons": "31 σ, 30 π, 10 δ", "spin": 5, "S²": 8.79, "highest_filled_level_eV": -3.98, "dipole_D": -0.9, "next_configuration_eV": 0.59, "starts_tried": 18}, {"distance_Å": 1.6, "screening": 0.000487, "electrons": "31 σ, 30 π, 10 δ", "spin": 5, "S²": 8.81, "highest_filled_level_eV": -3.93, "dipole_D": -0.92, "starts_tried": 16}, {"distance_Å": 1.8, "screening": 2.89e-06, "electrons": "31 σ, 30 π, 10 δ", "spin": 5, "S²": 8.84, "highest_filled_level_eV": -4.24, "dipole_D": -0.76, "starts_tried": 16}, {"distance_Å": 2.0, "screening": -0.00023, "electrons": "31 σ, 30 π, 10 δ", "spin": 5, "S²": 8.89, "highest_filled_level_eV": -4.67, "dipole_D": -0.83, "starts_tried": 16}]}, "convergence_with_the_basis": [{"distance_Å": 0.45, "r²SCAN_eV": {"double_zeta": 2543.0, "triple_zeta": 2507.9, "quadruple_zeta": 2502.4}, "triple_over_quadruple_in_%": 0.2}, {"distance_Å": 0.8, "r²SCAN_eV": {"double_zeta": 322.5, "triple_zeta": 315.6, "quadruple_zeta": 314.2}, "triple_over_quadruple_in_%": 0.5}, {"distance_Å": 1.3, "r²SCAN_eV": {"double_zeta": 28.45, "triple_zeta": 27.67, "quadruple_zeta": 27.59}, "triple_over_quadruple_in_%": 0.3}, {"distance_Å": 1.6, "r²SCAN_eV": {"double_zeta": 5.167, "triple_zeta": 5.043, "quadruple_zeta": 5.019}, "triple_over_quadruple_in_%": 0.5}], "against_VASP": {"about": "How close VASP's PAW files can come. These are other runs than those above: r²SCAN without spin and with Fermi smearing of 0.3 eV, for the pair and its atoms, so that both codes treat spin and occupations alike. The values are free energies. VASP had its PBE-made files, a cubic box of 11 Å and the stated cutoff. Its error is against PySCF with all electrons, and includes those of its frozen cores, its overlapping spheres, its cutoff and its box, and that of PySCF's basis. The box's reached 3.5% in tests with Cs, at 3 eV. VASP's error is given as a percentage only where the all-electron repulsion is over 3 eV. A null is a run that didn't converge or finish, as VASP's may not where its spheres overlap far.", "values": [{"distance_Å": 0.9, "all_electrons_eV": 183.8, "VASP_eV": {"Mn and Pd at 400 eV": 42.51, "Mn_pv and Pd_pv at 400 eV": 181.9, "Mn_sv_GW and Pd_sv_GW at 900 eV": 255.5}, "error_in_%": {"Mn and Pd at 400 eV": -76.9, "Mn_pv and Pd_pv at 400 eV": -1.1, "Mn_sv_GW and Pd_sv_GW at 900 eV": 39.0}}, {"distance_Å": 1.0, "all_electrons_eV": 110.5, "VASP_eV": {"Mn and Pd at 400 eV": 20.09, "Mn_pv and Pd_pv at 400 eV": 102.5, "Mn_sv_GW and Pd_sv_GW at 900 eV": 141.2}, "error_in_%": {"Mn and Pd at 400 eV": -81.8, "Mn_pv and Pd_pv at 400 eV": -7.2, "Mn_sv_GW and Pd_sv_GW at 900 eV": 27.8}}, {"distance_Å": 1.1, "all_electrons_eV": 66.35, "VASP_eV": {"Mn and Pd at 400 eV": 9.103, "Mn_pv and Pd_pv at 400 eV": 59.21, "Mn_sv_GW and Pd_sv_GW at 900 eV": 78.46}, "error_in_%": {"Mn and Pd at 400 eV": -86.3, "Mn_pv and Pd_pv at 400 eV": -10.8, "Mn_sv_GW and Pd_sv_GW at 900 eV": 18.2}}, {"distance_Å": 1.2, "all_electrons_eV": 39.37, "VASP_eV": {"Mn and Pd at 400 eV": 4.819, "Mn_pv and Pd_pv at 400 eV": 35.53, "Mn_sv_GW and Pd_sv_GW at 900 eV": 44.35}, "error_in_%": {"Mn and Pd at 400 eV": -87.8, "Mn_pv and Pd_pv at 400 eV": -9.8, "Mn_sv_GW and Pd_sv_GW at 900 eV": 12.7}}, {"distance_Å": 1.3, "all_electrons_eV": 22.93, "VASP_eV": {"Mn and Pd at 400 eV": 3.506, "Mn_pv and Pd_pv at 400 eV": 21.95, "Mn_sv_GW and Pd_sv_GW at 900 eV": 24.95}, "error_in_%": {"Mn and Pd at 400 eV": -84.7, "Mn_pv and Pd_pv at 400 eV": -4.3, "Mn_sv_GW and Pd_sv_GW at 900 eV": 8.8}}, {"distance_Å": 1.4, "all_electrons_eV": 12.82, "VASP_eV": {"Mn and Pd at 400 eV": 2.871, "Mn_pv and Pd_pv at 400 eV": 13.52, "Mn_sv_GW and Pd_sv_GW at 900 eV": 13.56}, "error_in_%": {"Mn and Pd at 400 eV": -77.6, "Mn_pv and Pd_pv at 400 eV": 5.4, "Mn_sv_GW and Pd_sv_GW at 900 eV": 5.8}}, {"distance_Å": 1.5, "all_electrons_eV": 6.519, "VASP_eV": {"Mn and Pd at 400 eV": 1.926, "Mn_pv and Pd_pv at 400 eV": 7.829, "Mn_sv_GW and Pd_sv_GW at 900 eV": 6.774}, "error_in_%": {"Mn and Pd at 400 eV": -70.5, "Mn_pv and Pd_pv at 400 eV": 20.1, "Mn_sv_GW and Pd_sv_GW at 900 eV": 3.9}}, {"distance_Å": 1.6, "all_electrons_eV": 2.556, "VASP_eV": {"Mn and Pd at 400 eV": 0.614, "Mn_pv and Pd_pv at 400 eV": 3.761, "Mn_sv_GW and Pd_sv_GW at 900 eV": 2.654}}, {"distance_Å": 1.8, "all_electrons_eV": -1.435, "VASP_eV": {"Mn and Pd at 400 eV": -1.788, "Mn_pv and Pd_pv at 400 eV": -1.033, "Mn_sv_GW and Pd_sv_GW at 900 eV": -1.407}}, {"distance_Å": 2.0, "all_electrons_eV": -2.761, "VASP_eV": {"Mn and Pd at 400 eV": -2.863, "Mn_pv and Pd_pv at 400 eV": -2.696, "Mn_sv_GW and Pd_sv_GW at 900 eV": -2.749}}, {"distance_Å": 2.2, "all_electrons_eV": -2.932, "VASP_eV": {"Mn and Pd at 400 eV": -2.979, "Mn_pv and Pd_pv at 400 eV": -2.924, "Mn_sv_GW and Pd_sv_GW at 900 eV": -2.924}}]}, "notes_on_the_results": {"doubts": ["At 1.6 Å a coupled-cluster amplitude is over 0.25, so one determinant describes the pair poorly, and MP2 and CCSD(T) are less sure there.", "At 1.4 Å MP2 is over 1.5 eV and over 10% from CCSD(T), so its second order isn't enough there."]}, "run_times": ["a free atom's levels in PySCF, in r²SCAN and then Hartree–Fock, to choose its frozen core, 2 runs (1 atoms): 4 to 7 s each on 16 vCPUs (AMD EPYC).", "all-electron runs of a free atom in PySCF: a search of its configurations in r²SCAN, and then LDA, PBE0, ωB97M-V, Hartree–Fock, MP2 and CCSD(T), 2 runs (1 atoms): 37 to 96 s each on 16 vCPUs (AMD EPYC).", "all-electron runs of the pair at each distance in PySCF: a search of its configurations in r²SCAN, and then LDA, PBE0, ωB97M-V, Hartree–Fock, MP2 and CCSD(T) (2 atoms): 6,663 s on 32 vCPUs (Intel Xeon).", "a search of the pair's configurations, in all-electron Hartree–Fock in PySCF (2 atoms): 1,936 s on 16 vCPUs (Intel Xeon).", "all-electron runs of a free atom in PySCF, from each high-spin filling of its s and d orbitals: r²SCAN, LDA, PBE0, ωB97M-V, Hartree–Fock, MP2 and CCSD(T), 2 runs (1 atoms): 70 to 79 s each on 16 vCPUs (AMD EPYC, Intel Xeon).", "all-electron r²SCAN single points without spin in PySCF, of the pair and its atoms (2 atoms): 206 s on 16 vCPUs (AMD EPYC)."]}